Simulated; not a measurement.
{"formula": "BaPt5Ge3", "space_group": "Cmcm", "property": "relaxed structure and formation energy", "method": {"name": "r²SCAN", "program": "our DFT code", "known_error": "On alloys and other crystals with few anions or none in our tests, it missed measured formation enthalpies by 0.05 eV per atom and volumes by 1.5% on average. Its competing phases and elements may have used any of our builds. Put on one zero, their energies agreed within 0.13 meV per atom in nine of ten, but about one magnetic run in fifty ended in another state."}, "notes": ["A learned potential took the relaxation's first steps, and DFT finished it. No distortion of lower symmetry was looked for, except any that an order of spins or orbitals brings, so the crystal may be unstable against one.", "The values with spin–orbit coupling rest on a further run, with no atom moved. All the others leave it out. In our tests on six compounds, our DFT code and VASP differed by 0.01 eV per atom on average in the coupling's effect on the formation energy.", "The hull is built from a list of measured and predicted phases of these elements, in the same method. Most of those were relaxed by a learned potential and then loosely by DFT, which in a few left the potential's cell as it was.", "In our tests the cohesive energies of 22 transition metals missed by 0.4 eV per atom on average, and a compound carries its elements' errors in proportion.", "The states at the Fermi level are averaged over about 0.1 eV.", "A label such as Pt1 counts that element's sites, in the structure's order.", "The formation energy is relative to bcc Ba, fcc Pt and diamond Ge.", "Our list of phases has no other structure of this formula, so none was compared."], "values": {"formation_energy_eV_per_atom": -0.684, "energy_above_hull_meV_per_atom": 0, "cohesive_energy_eV_per_atom": 5.36, "band_gap_eV": 0.0, "states_at_fermi_level_per_eV_per_atom": 0.38, "unenhanced_sommerfeld_coefficient_mJ_per_K2_per_mol_of_atoms": 0.89, "density_g_per_cm3": 13.01, "volume_Å3_per_atom": 18.87, "magnetic_order": "none", "formation_energy_with_spin_orbit_eV_per_atom": -0.652, "band_gap_with_spin_orbit_eV": 0.0, "states_at_fermi_level_with_spin_orbit_per_eV_per_atom": 0.39, "dimensions_of_bonding": 3, "is_polar": false, "nearest_neighbours_Å": {"Pt–Ge": 2.38, "Ba–Ge": 3.45}, "neighbours": {"Ba": "7 Ge (4 at 3.45, 1 at 3.53 and 2 at 3.58 Å), 12 Pt at 3.55 to 4.03 Å and 2 Ba at 4.03 Å", "Pt1": "4 Ge at 2.58 Å, 6 Pt (2 at 2.79 and 4 at 2.83 Å) and 2 Ba at 3.84 Å [2 more Ge at 3.56 Å]", "Pt2": "4 Ge (1 at 2.38, 1 at 2.57 and 2 at 2.71 Å), 5 Pt (1 at 2.79, 2 at 2.97 and 2 at 3.03 Å) and 2 Ba at 3.55 Å", "Pt3": "4 Ge (1 at 2.52, 2 at 2.57 and 1 at 2.58 Å), 5 Pt (1 at 2.74, 2 at 2.83 and 2 at 2.97 Å) and 2 Ba at 3.65 Å", "Ge1": "6 Pt at 2.57 Å and 3 Ba (1 at 3.53 and 2 at 3.58 Å) [2 more Pt at 3.56 Å]", "Ge2": "7 Pt at 2.38 to 2.71 Å, 1 Ge at 3.21 Å and 2 Ba at 3.45 Å"}, "lowest_mixture_of_other_formulas": [{"formula": "BaPt2Ge2", "space_group": "C2/c", "share_of_atoms": 0.37, "formation_energy_eV_per_atom": -0.85, "structure_is_from": "OQMD"}, {"formula": "Pt2Ge", "space_group": "I4/mmm", "share_of_atoms": 0.333, "formation_energy_eV_per_atom": -0.428, "structure_is_by_analogy": true}, {"formula": "BaPt5Ge2", "space_group": "Immm", "share_of_atoms": 0.296, "formation_energy_eV_per_atom": -0.625, "structure_is_from": "OQMD"}], "energy_above_that_mixture_meV_per_atom": -41}, "structure": {"cell": {"a": 4.028, "b": 12.998, "c": 12.972}, "sites": [["Ba", "4c", 0, 0.1582, 0.25], ["Pt", "4a", 0, 0, 0], ["Pt", "8f", 0, 0.2023, 0.5728], ["Pt", "8f", 0, 0.4496, 0.1443], ["Ge", "4c", 0, 0.8864, 0.25], ["Ge", "8f", 0, 0.3824, 0.5381]], "relaxed_in": "r²SCAN", "before_relaxation": {"source": "a calculated one from the Alexandria database", "space_group": "Cmcm", "cell": {"a": 4.073, "b": 13.09, "c": 13.083}, "sites": [["Ba", "4c", 0, 0.1588, 0.25], ["Pt", "4a", 0, 0, 0], ["Pt", "8f", 0, 0.2021, 0.5728], ["Pt", "8f", 0, 0.4486, 0.1441], ["Ge", "4c", 0, 0.8873, 0.25], ["Ge", "8f", 0, 0.3828, 0.5392]]}}, "notes_on_the_results": {"notes": ["The relaxed crystal is itself among the listed phases, one from Alexandria.", "No lower state came from starting with parallel spins."]}, "run_times": {"relaxation_and_ground_state": ["The learned potential PET-MAD, first guess at the structure, which DFT may not use (18 atoms): 10 s on 4 vCPUs (AMD EPYC).", "Our DFT code, r²SCAN single point, 2 runs (18 atoms): 30 s (24 k-points, spin-polarised) and 31 s (96 k-points, light settings) on 4 vCPUs (Intel Xeon).", "Our DFT code, r²SCAN single point, 3 runs (18 atoms): from 10 s (96 k-points, spin-polarised, light settings) to 18 s (288 k-points) on 16 vCPUs (AMD EPYC), summing to 43 s.", "Our DFT code, r²SCAN relaxation (18 atoms, 108 k-points, 6 steps): 19 s on 16 vCPUs (Intel Xeon).", "Our DFT code, r²SCAN single point with band energies (18 atoms, 180 k-points, bands at 124 k-points): 31 s on 16 vCPUs (Intel Xeon).", "Our DFT code, r²SCAN single point with density of states (18 atoms, 96 k-points, 768-point k-mesh for the density of states): 26 s on 16 vCPUs (AMD EPYC).", "Our DFT code, r²SCAN+SOC single point with density of states (18 atoms, 96 k-points, 768-point k-mesh for the density of states): 98 s on 16 vCPUs (AMD EPYC).", "Together these used 63 vCPU-minutes."]}}